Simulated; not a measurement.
{"formula": "MoNi2Pt5", "space_group": "Pbam", "property": "altermagnetism and spin splitting", "method": {"name": "r²SCAN", "program": "dft", "known_error": "Its classing of a given order agreed with a second analysis for all 137 antiferromagnets in our tests, so it is as sure as the calculated order and structure."}, "notes": ["The values leave out spin–orbit coupling."], "caution": "The crystal's structure or ground state is in some doubt; see the notes after the results.", "structure": {"cell": {"a": 5.432, "b": 10.91, "c": 3.834}, "sites": [["Mo", "2a", 0, 0, 0], ["Ni", "4h", 0.2483, 0.1215, 0.5], ["Pt", "2c", 0, 0.5, 0], ["Pt", "4g", 0.0089, 0.2426, 0], ["Pt", "4h", 0.2455, 0.8806, 0.5]], "relaxed_in": "r²SCAN", "starting_structure": "a calculated one from the Alexandria database"}, "values": {"is_altermagnet": false, "largest_spin_moment_within_a_sphere_μB": 0.49}, "ground_state": {"method": "r²SCAN", "program": "dft", "energy_above_hull_meV_per_atom": 60, "magnetic_order": "antiferromagnetic"}, "notes_on_the_results": {"notes": ["In the calculated order, spins are opposed in all of the Ni–Ni pairs at 3.78 Å and in all at 3.81 Å. The real crystal's pattern can be another.", "It isn't an altermagnet, since a translation takes one spin's atoms to the other's, which makes the two spins' bands the same at every k-point. None of the orders that were searched is one.", "The remaining notes are on the crystal's structure and ground state.", "Only some starts reach its moments, and DFT often gives such a metal moments that the real one lacks, so this one's may not be real."]}}